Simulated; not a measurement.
{"film": "amorphous In–W oxide (In:W = 14:1)", "defect": "one added H", "series": "Added H atoms in amorphous In–W oxide (In:W = 14:1), from site to site", "method": "Plane-wave PAW DFT in our DFT code, at the one k-point (¼, ¼, ¼) and at the film's own fixed lattice. r²SCAN found the structures, with the middle of a smooth cutoff at 330 eV in the searches and then at 540 eV. HSE06, DD-PBE0 and HISS are single points at those structures, at 510 eV. DD-PBE0 has 1/ε∞ = 0.24 of exact exchange, by the film's calculated ε∞, and HISS is a double range-separated hybrid. An even number of electrons was relaxed without spin, and then tested for a lower magnetic state in r²SCAN, but in the hybrids' single points only at saddles with a narrow gap, and where W has about a fifth or more of r²SCAN's highest filled level. \"HSE06, relaxed\" is no single point, but has each structure converged again in HSE06. At each charge DFT relaxed starting structures about the site, and for a full shell that stayed there a learned potential proposed more. The lowest form at the site was taken, which needn't be the lowest in the cell. Where hops were searched, it then settled, step by step, into any lower minimum that it reaches with its electrons kept, either over less than 0.2 eV or, if that minimum is no hop away, by a way no higher than its lowest hop. Values are for the settled form unless they say otherwise. No search was made for single electrons on one or two W ions, which r²SCAN may not hold. H was searched throughout one sphere, of radius 3.5 Å about an O, so its forms lie at different places. At +1 it's a hydroxyl. At −1 it was searched as H⁻ on metal, and separately as a hydroxyl beside two electrons that metals trap within 4.2 Å of the H, and a level takes the lower of those in each method unless it says otherwise. That second search mostly began by drawing two metals together as the O between them made way, or by making room for a lone pair on any Sn, Sb or Ge. It had no learned potential, hops or settling, so how fast its form arises is unknown, and charge 0 wasn't started from it. A formation energy has the Fermi level at the conduction edge, counts O from ½O₂ and H from ½H₂ at rest, and has Kumagai and Oba's correction for a charge's images. A level (q/q′) is the Fermi level at which those charges tie. Levels are counted from the same method's conduction edge in the perfect cell, with its atoms at rest, so a negative one is in the gap and a positive one in the band. That edge is at Γ, from a 2×2×2 mesh. Electrons that spread over more than a quarter of the atoms are the band's, and give no value. Atoms' shares and charges, lengths and harmonic wavenumbers are r²SCAN's. A free energy adds the ideal gas and three modes for each atom that comes or goes, and no other change in the film's vibrations or edges. To see whether the glass itself had relaxed, each full shell's form was undone, with any missing O put back in the best of up to 25 holes. A form one hop away wasn't, and may include such a gain. It's the end of one of the lowest few hops, and others may end lower. A metal counts as bonded to O and to H within 2.65 and 2.45 Å for In and 2.55 and 2.25 Å for W. A bond to O is broken or made if it passes that by 0.15 Å on both sides. Coordinates are in Å from the O, the vacant site, the H or the middle of two H.", "film's_making": "The film is modelled by 6 cubic and periodic cells of 156 atoms, with no surface and no hydrogen of their own. They're fully oxidised (In at +3, W at +6), so no cation dopes them, and they have no carriers. A learned potential cooled each from a melt, at 30 K/ps from 1,900 to 700 K, at no pressure. Its cations began mixed at random, and cells so small can't show whether they would separate. 1 more of this film's cells was dropped for beginning to crystallise. r²SCAN relaxed the cells to zero pressure, though a cube keeps a shear stress, mostly of 1 to 2 GPa, and aged them: it put a vacancy (neutral, and +2) or a proton at each O, or a hydride beside each metal atom, relaxed, undid that and relaxed again, and kept forms that were over 0.04 eV lower with no O–O or metal–metal bond. A wider search can still find lower ones. A sputtered or ALD film isn't made so, and its structure may differ.", "known_errors": "A random sample of defects was repeated, across some tens of amorphous oxides of In or Sn with various other cations. At the same structures, 34 r²SCAN levels differed in VASP by 0.03 eV, and 70 formation energies by 0.05 (root mean squares; 2 and 4% of the gap). From each method's conduction edge, 136 levels lay on average 0.53 eV higher in r²SCAN than in the RPA with G₀W₀'s edge, and 0.38 higher in HSE06 (20 and 14% of G₀W₀'s gap). DD-PBE0's and HISS's differed from the RPA's by 2 and 4% of it (root mean squares), though their gaps are 19 and 23% wider. None of those was a one-electron level, or that of a hydroxyl's own search. At 16 sites in ten oxides with other cations than In, Ga and Zn, about 50% more starts were added to r²SCAN's search for a hydroxyl at −1. Fourteen kept their energy within 0.05 eV. One came out 0.09 eV higher, and one 0.74 lower, which lowers its level by about a third of r²SCAN's gap. The following tests are of the same methods in amorphous In–Ga–Zn oxides. At 34 sites r²SCAN's search was repeated with twice the effort and another seed. Of their 60 forms, 49 kept their energy within 0.05 eV. Seven came out lower, by up to 0.4 eV (about 30% of r²SCAN's gap), and four higher, by up to 0.75. Forms in five compositions were relaxed again in cells eight times as large, in r²SCAN at the lower cutoff and with no new search. Some bare vacancies then gave their electrons to the band, and fell by 0.4 to 1.5 eV (30% of r²SCAN's gap or more), so the small cell can hold forms that a film wouldn't. They were all three neutral ones whose filled level lay within 0.3 eV of the conduction edge, three of 13 from there to 0.7, and seven of nine at +1 within 0.6, but none of 13 deeper forms. With electrons kept at the defect, 39 levels moved by 0.05 eV (root mean square; 4% of that gap), and 81 formation energies by 0.06, but 20 others, in which more than five atoms move over 0.5 Å, by 0.18 (15%). Those tests were made before the hydroxyl was searched at −1. With about twice the starts its energy stayed within 0.05 eV at 17 of 24 sites, fell at six, by up to 0.3 eV (about 25% of r²SCAN's gap), and rose at one, by 0.4. A site then also starts from the whole cell's other minima, which lowered about one in eight, by a median of 0.3 eV and up to 1.2. Others may be missed by as much. In cells eight times as large, 20 forms with two electrons trapped beside one H were relaxed again too. Five of the nine whose filled level lay over r²SCAN's conduction edge or within 0.3 eV of it gave them to the band, but none of 11 deeper ones. With their electrons kept, their levels moved by 0.05 eV (root mean square; 3% of r²SCAN's gap). With the hydroxyl, 13 r²SCAN levels differed in VASP by 0.02 eV (2% of the gap), and 11 lay on average 0.57 eV over the RPA's, HSE06's 0.36 over, DD-PBE0's 0.04 under and HISS's 0.06 over (19, 12, 1 and 2% of G₀W₀'s gap). The correction for images puts its whole charge at the H, which by a model of two point charges lowers its level by about 0.02 eV.", "lab_check": "Nothing that this method gives for defects in this film has been checked against measurements. Against six measured amorphous oxides with Sn or Mg, HSE06's gaps were on average 31% too narrow, and HISS's and DD-PBE0's 12 and 15% off (root mean squares). What follows is of the same method in oxides of In, Ga and Zn alone. We found no measured thermodynamic level or formation energy of this defect in an amorphous film, so those and their trends with composition are unchecked. r²SCAN and HSE06 make H a shallow donor in crystalline ZnO, In₂O₃ and β-Ga₂O₃, as H or muonium is observed to be, while DD-PBE0 and HISS put its (+1/−1) level 0.3 eV under β-Ga₂O₃'s conduction edge. In dense amorphous InGaZnO₄ each method makes the lowest H⁺ stabler than the lowest H⁻ up to the conduction edge, in all eight cells, and in HSE06 no neutral atom was stable at any of 58 sites, as measured carriers and muons imply. A hydroxyl beside two trapped electrons, which was searched after that check, is stabler than the cell's lowest H⁺ at the edge in one of them in DD-PBE0 and HISS, and in none in r²SCAN or HSE06. With no bar set, H⁻'s filled level there (at the 50 or so sites where it stood out from the valence band) was on average 27% shallower in HSE06 than a measured state that grows with H but may be OH's, and 3 to 6% deeper in HISS and DD-PBE0. Five of hydrogen's harmonic wavenumbers in crystalline ZnO and In₂O₃ were 5.3% from measured ones in r²SCAN (root mean square, with the stretches' anharmonicity taken out), which just misses our bar of 5%. HSE06's gap of amorphous InGaZnO₄ is 21% under measured ones, and DD-PBE0's and HISS's are 8 to 9% over.", "cell": {"atoms": "In56 W4 O96", "side_Å": 12.72, "film's_density_g/cm³": 7.04}, "site": "cell 2, site 141, an O that was chosen at random, apart from its cell's others", "cell's_gap_eV": {"r²SCAN": 1.27, "HSE06": 2.22, "DD-PBE0": 2.82, "HISS": 3.14, "HSE06, relaxed": 2.28}, "calculated_static_permittivity_in_the_correction": 18.3, "charges": [{"charge": "+1", "starting_structures": "52, of which 8 went to another place or bonding", "hydrogen_is": "a hydroxyl", "hydrogen": [{"nearest_O_Å": 0.97, "next_O_Å": 2.4, "between_those_O_Å": 2.87, "nearest_O's_metals": "In at 2.16 Å (6 O), In at 2.31 Å (5 O), In at 2.36 Å (6 O)", "Bader_charge_e": 0.58}], "from_the_chosen_site_Å": 2.45, "film's_change": {"furthest_move": "O by 0.26 Å"}, "atoms_within_3.5_Å_xyz": "H 0.00 0.00 0.00; O 0.69 -0.23 -0.64; O 0.42 2.19 0.88; O 0.66 -0.62 2.27; O -1.94 -0.02 1.67; In 1.21 2.04 -1.05; In 2.38 -0.90 0.52; In 0.14 -2.42 -1.13; In -0.48 1.29 2.47; O -0.52 1.86 -2.25; O -1.67 -2.47 -0.12; O -0.84 -1.30 -2.64; In -1.24 -1.94 2.10; O 2.98 1.26 0.26; O 1.59 -2.86 0.31; In -2.70 -1.11 -1.65", "H's_wavenumbers_cm⁻¹": [3669, 875, 714], "formation_energy_eV": {"r²SCAN": -1.2, "HSE06": -1.07, "DD-PBE0": -0.8, "HISS": -0.72, "HSE06, relaxed": -1.0}, "of_which_the_images'_correction_in_r²SCAN_eV": 0.08, "to_add_for_a_free_energy_eV": {"for its H, against 0.05 bar of H₂": {"100 °C": 0.44, "250 °C": 0.56}}}, {"charge": "0", "searched_without": "any start from the hydroxyl beside trapped electrons, which with one electron may be a form too, and the lowest", "starting_structures": "2, of which 1 trapped their charge elsewhere in the film and 1 gave electrons to the conduction band", "no_form": "r²SCAN found none here, and the hybrids weren't tried."}, {"charge": "−1", "searched_as": "H⁻ on metal", "starting_structures": "45, of which 6 went to another place or bonding and 6 gave electrons to the conduction band", "hydrogen_is": "H on metal", "hydrogen": [{"nearest_O_Å": 2.613, "its_metals": "In at 1.89 Å (4 O), In at 2.18 Å (5 O)", "Bader_charge_e": -0.45}], "from_the_chosen_site_Å": 3.1, "film's_change": {"furthest_move": "In by 0.44 Å", "bonds_broken": "1 In–O", "bonds_made": "1 In–O"}, "atoms_within_3.5_Å_xyz": "H 0.00 0.00 0.00; In -0.45 1.48 -1.08; In -0.74 -1.77 -1.03; O -1.57 -0.01 -2.09; O -2.47 1.03 0.75; O 1.45 1.33 -2.04; O -0.14 -0.94 2.80; O 2.25 1.38 1.39; O 2.82 -1.02 -0.36; In -1.77 0.30 2.53; O 1.05 -2.05 -2.16; O -2.55 -1.94 -0.05; O 0.29 -3.17 0.45; In 3.05 1.09 -0.53; In 1.41 0.43 2.98; O -1.13 3.16 0.06", "H's_wavenumbers_cm⁻¹": [1266, 745, 663], "highest_filled_Kohn–Sham_level_with_over_8%_on_H,_where_near_or_over_the_valence_edge_eV": {"r²SCAN": -1.2, "HSE06": -2.01, "DD-PBE0": -2.61, "HISS": -2.84, "HSE06, relaxed": -2.06}, "formation_energy_eV": {"r²SCAN": 0.92, "HSE06": 0.85, "DD-PBE0": 0.57, "HISS": 0.46, "HSE06, relaxed": 0.81}, "of_which_the_images'_correction_in_r²SCAN_eV": 0.07, "to_add_for_a_free_energy_eV": {"for its H, against 0.05 bar of H₂": {"100 °C": 0.28, "250 °C": 0.4}}}, {"charge": "−1", "searched_as": "a hydroxyl beside two trapped electrons", "starting_structures": "92, of which 53 gave electrons to the conduction band, 1 trapped their charge elsewhere in the film and 1 went to another place or bonding", "hydrogen_is": "a hydroxyl", "hydrogen": [{"nearest_O_Å": 0.989, "next_O_Å": 1.79, "between_those_O_Å": 2.77, "nearest_O's_metals": "In at 2.18 Å (5 O), In at 2.27 Å (6 O)", "Bader_charge_e": 0.6}], "trapped_electrons": {"of_the_highest_filled_level": "In with 4 O has 20% (and gains 0.63 e), In with 5 O has 13% (and gains 0.40 e)", "closest_of_those_metals": "In–In at 2.93 Å, against 3.41 in the perfect film"}, "from_the_chosen_site_Å": 2.51, "film's_change": {"furthest_move": "O by 3.00 Å", "move_over_0.5_Å": "2 O", "bonds_broken": "3 In–O", "bonds_made": "3 In–O"}, "atoms_within_3.5_Å_xyz": "H 0.00 0.00 0.00; O -0.96 0.26 0.02; O 1.66 -0.55 -0.41; In -1.76 -1.45 -1.25; In -1.43 1.85 -1.40; In 2.19 1.44 -0.89; O 0.50 1.63 -2.27; In 0.52 0.90 2.70; O -0.70 -2.84 0.25; O 0.07 -1.71 -2.40; In 1.10 -2.66 -0.84; O -1.01 -0.57 2.93; O 1.63 -1.16 2.51; O -2.54 0.32 -2.30; In -0.25 -2.45 2.45", "H's_wavenumbers_cm⁻¹": [3237, 1070, 934], "trapped_electrons'_Kohn–Sham_level_eV": {"r²SCAN": -0.17, "HSE06": -0.62, "DD-PBE0": -1.2, "HISS": -1.04, "HSE06, relaxed": -0.78}, "formation_energy_eV": {"r²SCAN": 0.27, "HSE06": 0.15, "DD-PBE0": -0.13, "HISS": -0.05, "HSE06, relaxed": 0.1}, "of_which_the_images'_correction_in_r²SCAN_eV": 0.05, "to_add_for_a_free_energy_eV": {"for its H, against 0.05 bar of H₂": {"100 °C": 0.44}}, "relaxed_at_+1,_in_r²SCAN_at_the_lower_cutoff": {"over_the_form_given_at_+1_eV": 0.64, "film's_furthest_atom_from_its_first_place_Å": 3.0}}], "level_(+1/−1)_from_the_conduction_edge_eV": {"r²SCAN": 0.74, "HSE06": 0.61, "DD-PBE0": 0.34, "HISS": 0.33, "HSE06, relaxed": 0.55}, "that_level_with_each_form_at_−1_eV": {"searched as H⁻ on metal": {"r²SCAN": 1.06, "HSE06": 0.96, "DD-PBE0": 0.68, "HISS": 0.59, "HSE06, relaxed": 0.91}, "searched as a hydroxyl beside two trapped electrons": {"r²SCAN": 0.74, "HSE06": 0.61, "DD-PBE0": 0.34, "HISS": 0.33, "HSE06, relaxed": 0.55}}, "stable_charge_at_the_conduction_edge,_before_any_hop": {"r²SCAN": "+1", "HSE06": "+1", "DD-PBE0": "+1", "HISS": "+1", "HSE06, relaxed": "+1"}, "those_methods_agree_on_it": true, "repeats": [{"method": "Exact exchange with RPA correlation in our DFT code, on r²SCAN's orbitals, with a screening cutoff of 200 eV and at the same k-point and structures. The program warns of so coarse a mesh, but in one InGaZnO₄ cell a 2×2×2 one moved a level and two barriers by under 0.01 eV (about 1% of a barrier). The gap and the edge are G₀W₀'s, on r²SCAN, with a 2×2×2 mesh and a screening cutoff of 100 eV, and the images' correction is r²SCAN's.", "cell's_gap_eV": 2.38, "level_(+1/−1)_with_the_first_form_at_−1,_from_the_conduction_edge_eV": 0.59}], "notes": ["In the second form at −1, in r²SCAN, the highest filled level lies over the conduction edge or within 0.3 eV of it, so in a larger cell the band may take its electrons.", "In the second form at −1, the film doesn't go back once the defect is undone, but in r²SCAN stays 1.11 eV over where it began."], "note_on_the_runs": "A run of rough relaxations has up to four, with the time of all and the steps of the longest.", "run_times": ["rough r²SCAN relaxations of a search, in our DFT code, 57 runs (156 to 157 atoms): 90 to 3,029 s each on 4 vCPUs (AMD EPYC, Intel Xeon).", "relaxations with a learned potential, and not DFT, 2 runs (157 atoms): 6 to 7 s each on one shared H100.", "r²SCAN relaxation and single point, in our DFT code, 5 runs (156 to 157 atoms): 262 to 1,090 s each on 8 vCPUs (AMD EPYC, Intel Xeon).", "single points in HSE06, DD-PBE0, HISS, with the search for lower states, in our DFT code, 4 runs (156 to 157 atoms): 44 to 59 s each on one H100.", "HSE06 relaxation and single point, in our DFT code, 4 runs (156 to 157 atoms): 22 to 37 s each on one H100.", "r²SCAN force constants by finite differences, in our DFT code, 3 runs (157 atoms): 155 to 506 s each on 8 vCPUs (AMD EPYC, Intel Xeon).", "the molecule H₂ in each method, in our DFT code (2 atoms): 312 s on 8 vCPUs (Intel Xeon).", "single point with r²SCAN, then GW, in our DFT code (156 atoms): 38 s on one H100.", "single point with r²SCAN, then the RPA, in our DFT code, 2 runs (157 atoms): 87 s each on one H100.", "single points in r²SCAN, HSE06, DD-PBE0, HISS, with the search for lower states, in our DFT code (156 atoms): 179 s on one H100.", "single points in HSE06, with the search for lower states, in our DFT code (156 atoms): 39 s on one H100."]}